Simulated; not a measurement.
{"formula": "C10H14ClNO3", "space_group": "P2_1", "property": "effective masses", "method": {"name": "r²SCAN+rVV10 without spin–orbit coupling or phonons, as the bare bands' conductivity masses, averaged over each edge's carriers at 300 K", "program": "The DFT code and BoltzTraP2 26.3.1"}, "notes": ["A carrier's mass is the harmonic mean over directions.", "The distance to the next band is the least at one k-point, among the states within 0.1 eV of the edge.", "Values are capped at 50 mₑ. A heavier mass is only rough, and the interpolation's noise can make it far too light.", "Coordinates of k are in the reciprocal axes of the conventional cell.", "The remaining notes are on the crystal's structure and ground state.", "In a crystal of molecules, the gap in r²SCAN+rVV10 was typically 35 to 45% narrower than by G₀W₀ in our tests."], "caution": "The crystal's structure or ground state is in some doubt; see the notes after the results.", "structure": {"cell": {"a": 9.515, "b": 5.388, "c": 11.245, "beta": 110.67}, "sites": [["C", "2a", 0.0429, -0.0144, 0.1398], ["C", "2a", 0.1903, 0.6552, 0.8719], ["C", "2a", 0.1568, 0.6245, 0.5703], ["C", "2a", 0.1782, 0.5, 0.47], ["C", "2a", 0.2013, 0.9993, 0.7171], ["C", "2a", 0.2289, 0.8501, 0.6145], ["C", "2a", 0.2654, 0.8906, 0.8511], ["C", "2a", 0.2707, 0.6012, 0.4098], ["C", "2a", 0.3254, 0.9433, 0.5563], ["C", "2a", 0.3463, 0.8233, 0.4547], ["H", "2a", 0.0044, 0.9384, 0.039], ["H", "2a", 0.0306, 0.8256, 0.1947], ["H", "2a", 0.0801, 0.5451, 0.6123], ["H", "2a", 0.0812, 0.027, 0.696], ["H", "2a", 0.1227, 0.3249, 0.4361], ["H", "2a", 0.1584, 0.05, 0.1736], ["H", "2a", 0.2517, 0.0287, 0.9174], ["H", "2a", 0.2515, 0.1827, 0.7215], ["H", "2a", 0.3373, 0.5819, 0.2685], ["H", "2a", 0.3824, 0.118, 0.5892], ["H", "2a", 0.4525, 0.6825, 0.8475], ["H", "2a", 0.4731, 0.8232, 0.9861], ["H", "2a", 0.4182, 0.9046, 0.4088], ["H", "2a", 0.481, 0.9935, 0.8635], ["O", "2a", 0.044, 0.6921, 0.8412], ["O", "2a", 0.2557, 0.4629, 0.9127], ["O", "2a", 0.2813, 0.4789, 0.3081], ["N", "2a", 0.4288, 0.8424, 0.8884], ["Cl", "2a", 0.4361, 0.8396, 0.1711]], "relaxed_in": "r²SCAN+rVV10", "starting_structure": "a measured one from the Crystallography Open Database"}, "values": {"electron_mass_mₑ": 20, "electron_masses_by_direction_mₑ": {"along b": 8.2, "at 6° from a": 38, "at 6° from the normal to the ab plane": "over 50"}, "electron_density_of_states_mass_mₑ": 18, "effective_density_of_conduction_states_at_300_K_per_cm3": 2e+21, "conduction_bottom_at": "near k = (0, 0.36, 0)", "distance_to_the_next_conduction_band_eV": 0.0, "hole_mass_mₑ": 10, "hole_masses_by_direction_mₑ": {"along b": 3.7, "along a": 40, "normal to the ab plane": "over 50"}, "hole_density_of_states_mass_mₑ": 14, "effective_density_of_valence_states_at_300_K_per_cm3": 1.3e+21, "valence_top_at": "near k = (0.03, 0.42, 0.47)", "distance_to_the_next_valence_band_eV": 0.0}, "ground_state": {"method": "r²SCAN+rVV10", "program": "dft", "energy_above_hull_meV_per_atom": 168, "magnetic_order": "none"}, "notes_on_the_results": {"notes": ["The conduction band comes within 0.02 eV of its bottom at a point near k = (0.03, 0.42, 0.47) too.", "Electrons, whose edge lies at a point near k = (0, 0.36, 0): 8.16 mₑ along b, 38.2 at 6° from a and 210 at 6° from the normal to the ab plane, with a harmonic mean of 19.5. Their band comes within 0.02 eV of that edge at a point near k = (0.03, 0.42, 0.47), where the gap counts as direct. Their density-of-states mass, with all bands and valleys, is 18.4 mₑ. At the edge's own wavevector, the next band lies 0.08 eV higher. Among the states within 0.1 eV of the edge, that vertical distance falls to zero.", "Holes, whose edge lies at a point near k = (0.03, 0.42, 0.47): 3.74 mₑ along b, 39.8 along a and 390 normal to the ab plane, with a harmonic mean of 10.2. Their density-of-states mass, with all bands and valleys, is 13.7 mₑ. At the edge's own wavevector, the next band lies 0.03 eV lower. Among the states within 0.1 eV of the edge, that vertical distance falls to zero.", "The remaining notes are on the crystal's structure and ground state.", "The crystal's relaxation moved far from the starting structure.", "Its volume ends 6% smaller than in the measured structure from which it began. The calculation leaves out thermal and zero-point expansion."], "on_the_method": {"known_error": "We have no test on crystals of molecules or on bands as narrow as its electrons' and holes', whose masses depend strongly on the functional, and whose real carriers often hop as small polarons."}}, "run_times": {"this_property": ["r²SCAN+rVV10 single point with band energies, 6 runs (58 atoms, 24 k-points): from 16 s (bands at 33 k-points) to 2.0 min (bands at 320 k-points) on 16 vCPUs, summing to 7.2 min.", "BoltzTraP2, band interpolation and Boltzmann transport (58 atoms, 6 bands, 279 irreducible k-points): 4 s on 4 vCPUs (AMD EPYC).", "Together these used 1.9 vCPU-hours."]}}